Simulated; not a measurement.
{"formula": "Ba2GdAmO6", "space_group": "Fm-3m", "property": "magnetic ground state among collinear orders", "method": {"name": "r²SCAN", "program": "dft", "known_error": "On compounds of Ce, Yb and the actinides in our tests, it told rightly whether a magnet has a net moment or is an antiferromagnet in 29 of 41, and gave moments to 30 of 43 that have no magnetic order."}, "notes": ["The moments are spins alone, and a site's is that within a sphere whose radius is about 0.4 of its atom's shortest bond.", "The values with spin–orbit coupling rest on a further run, with no atom moved and the spins started along c. All the others leave it out.", "Nearly all the compounds of Am from which the hull is built are copies of like elements' compounds, so a missing competing phase is likelier than usual.", "A partly filled 5f shell has several states in r²SCAN, and a calculation can end in one that is up to 0.1 eV per atom above the lowest, with another gap and another ranking of the magnetic orders. In our tests against measurement, r²SCAN bound trivalent americium too weakly, by about 0.8 eV for each Am atom, and tetravalent by 0.4. So it can make americium divalent where it really isn't.", "The moments on americium are the spins alone, without the orbital moment, which opposes the spin and is usually as large or larger. The real moments on americium, and their order, may be quite different, or they may vanish.", "r²SCAN puts the filled 5f levels of americium too high and the empty ones too low, so the real gap may be much wider than r²SCAN's, as it was by 1.5 to 2 eV in our tests of three dioxides.", "With spin–orbit coupling a gap in r²SCAN is usually too narrow, so it needn't be nearer the real one than the gap without."], "caution": "Some of these results are doubtful; see the notes after them.", "structure": {"cell": {"a": 8.731}, "sites": [["Ba", "8c", 0.25, 0.25, 0.25], ["Gd", "4a", 0, 0, 0], ["Am", "4b", 0.5, 0.5, 0.5], ["O", "24e", 0.2575, 0, 0]], "relaxed_in": "r²SCAN", "starting_structure": "a guess, made by putting other elements into another crystal's structure, with its cell estimated from like compounds, by learned potentials and a fit to DFT's volumes"}, "values": {"magnetic_order": "antiferromagnetic", "kind_of_order_is_decided_in_this_method": true, "net_moment_μB_per_formula_unit": 0.0, "site_moments_μB": {"Gd": [6.82, -6.82], "Am": [3.95, -3.95], "O": [0.08, -0.08]}, "with_spin_orbit": {"sizes_of_spin_moments_μB": {"Gd": 6.78, "Am": 3.75}}, "without_it_on_the_same_k_points": {"sizes_of_spin_moments_μB": {"Gd": 6.82, "Am": 3.95}}, "list_of_orders": [{"order": "the ground state's order (spins opposed in half of the Am–Am pairs at 6.17 Å and half of the Am–Gd pairs at 4.37 Å)", "energy_meV_per_magnetic_atom": -2.3}, {"order": "spins opposed in 1/3 of the Am–Am pairs at 6.17 Å and 1/6 of the Am–Gd pairs at 4.37 Å", "energy_meV_per_magnetic_atom": -0.9}, {"order": "parallel spins", "energy_meV_per_magnetic_atom": 0}, {"order": "Am opposed to Gd (spins opposed in none of the Am–Am pairs at 6.17 Å and all of the Am–Gd pairs at 4.37 Å)", "energy_meV_per_magnetic_atom": 8.9}]}, "ground_state": {"method": "r²SCAN", "program": "dft", "energy_above_hull_meV_per_atom": 0}, "notes_on_the_results": {"notes": ["By their coarse meshes of k-points, the list's energies can be several meV off.", "Am spins are opposed in half of the Am–Am pairs at 6.17 Å and in all at 8.73 Å. Gd spins are opposed in half of the Gd–Gd pairs at 6.17 Å and in all at 8.73 Å. The spins form (111) layers 2.5 Å apart, two up and two down.", "This is the lowest state found from six collinear starts. The list's distances and energies, per Gd or Am atom, are from rougher runs with fewer k-points, on the structure relaxed from parallel spins. With the full k-points, and relaxed only where that promised a gain, this state lies 2.3 meV per Gd or Am atom below parallel spins. Relaxing this order promised next to no gain, so its structure is the one to which the parallel start relaxed. The list leaves out further states, from +2.6 up."]}}